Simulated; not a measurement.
{"step": "Ti(N(CH3)2)2Cl2* → Ti(N(CH3)2)2Cl* + Cl*", "covered_by": "C2H5*, 8 in the cell, or 5.8 a nm²", "face": "γ-TiAl(110)", "about": "Part of a network of reactions for the thermal atomic layer deposition of TiAl on itself. The slab was cut from the crystal at rev-vdW-DF2's lattice (a = 2.808, c = 4.064 Å), and is 8.4 Å thick, with its lowest 57% of atoms held and Al outermost. Its indices are those of the usual four-atom cell, whose a is √2 times that one. In rev-vdW-DF2 it had the lowest surface energy, by only 1 to 3%, of 8 endings of 5 low-index faces that aren't polar, each in its smallest cell, at chemical potentials midway between those of the film's equilibria with its two neighbouring solids. In rev-vdW-DF2's tests of this slab with Cl, CO and an adatom, a finer k-mesh than the energies' moved an energy of adsorption by up to 0.02 eV (1.3%), a wider cell (where the site was the same) by 0.02 eV (1.4%), and more held layers by 0.09 eV (6.0%), where the percentages are of those energies' mean size. The film is taken to be this form of the crystal, though it may grow in another, or be amorphous. The clean slab has no moment in rev-vdW-DF2, but r²SCAN+rVV10 has a magnetic state that is 5 meV an atom lower, which isn't used.", "method": "Plane-wave PAW DFT in our DFT code. rev-vdW-DF2 made the structures and vibrations, from starts that learned potentials proposed, and r²SCAN+rVV10, optB88-vdW and RPBE are single points on those structures. optB88-vdW is close kin to rev-vdW-DF2, so their agreement shows little. RPBE has no dispersion, so it binds large fragments too weakly, to the slab and to each other. A star marks what is adsorbed. Energies are electronic, with no zero-point energy unless they say so. PET-MAD ran with D3 dispersion. The slab is Al48Ti36, with its lowest 48 atoms held, in a cell of 1.37 nm² by 30 Å, with a dipole correction. Its k-mesh is 2×2 shifted for structures and 3×3 for energies, which are extrapolated from a Gaussian smearing of 0.2 eV. Each energy had a search for lower electronic states. rev-vdW-DF2's also tested for a magnet, and the other methods have spin only where it found one. In a bond or a structure the slab's atoms are marked (s) and the layer's (l), and z is from the slab's highest atom under the layer alone. Atoms count as bonded within 1.22 times the sum of their covalent radii plus 0.1 Å, and hollows of different stacking aren't told apart. Wavenumbers are with the slab held still, so by the reduced mass the stretch of a bond to one of its atoms is too low, by up to about half where that atom is much the lighter. The layer is held still too, so the stretch of a heavy atom's bond to one of its light atoms can be several times too low. The layer's copies are spectators, and whatever the equation names is added to them. Every structure has that same count, which stay whole on the slab but are arranged anew, and its energy is taken against the layer alone, as its own search arranged it, which needn't be the lowest way. What is added can squeeze the spectators into the rest of a small cell, which can cost more than on a wide face at this coverage. Only a metal atom that is added, bare or in a complex, may bond to spectators, and not if one of its ligands is their like. Any other bond to one counts as another species, and so as another step. Whether such a layer would form, or last at a process's temperature, isn't tested here. Each reactant and product is at its lowest found, in a cell of its own with the whole layer. But Ti(N(CH3)2)2Cl2* was sought by landing the free molecule, so a lower form may lie behind a barrier. A path may pass through such a form, and the values still count from the given one.", "the_layer_alone_in_rev-vdW-DF2": {"copies_by_their_bonds": {"C to 1 Al": 6, "C to 1 Al and 2 Ti; H to 1 Ti (×2)": 2}, "it_rebuilds_the_face": "It moves atoms of the slab by up to about 1.4 Å."}, "search": "The learned potential PET-MAD began 18 scans and 40 guesses with the bonds half made, tried tops in 80 further arrangements of the spectators, and refined the lowest. DFT tried 3 of its lowest paths, and a lower one may exist. Moves between sites, of the spectators too, are taken to be faster than the step.", "known_errors": ["Against 15 barriers of small molecules on Ru, Rh, Ir and NiAl, derived from measurements (three are those of functionals that match molecular beams, one of them RPBE), the mean absolute error was 0.41 eV (46% of the mean size) in rev-vdW-DF2, 0.50 (55%) in r²SCAN+rVV10, 0.35 (39%) in optB88-vdW and 0.16 (18%) in RPBE. On average rev-vdW-DF2 put the 7 from the gas 0.56 eV (77%) too low, the 5 splittings on the surface 0.29 eV (31%) too low and the 3 recombinations 0.28 eV (22%) too high. In rev-vdW-DF2, 29 differences between them of over 0.2 eV (0.87 on average) were 58% off, and 86% had the right sign. So rev-vdW-DF2 missed our pass mark (0.2 eV and 25%, with differences under 50% off and 85% right in sign). RPBE met it. Trends between faces are barely tested. No measured case had a halogen, a precursor or a large ligand, or was on Mo or a silicide.", "In all 26 whole reactions that were checked against tabulated enthalpies (of metal halides, carbonyls and RuO₄), all four methods put the way from the gaseous precursor to the film too far uphill, by a mean 1.6 to 1.9 eV a molecule (47% to 57% of the mean size). Their spread doesn't show this error, and how it's shared among the steps is unknown.", "That check is of clean faces. Among spectators only two values were checked, water's binding among O on Ru and CO's barrier to burning among O on Rh (with 0.44 of a layer, against the measured 0.5), and the mean absolute error was 0.18 eV (20% of the mean size) in rev-vdW-DF2, 0.33 (37%) in r²SCAN+rVV10, 0.18 (21%) in optB88-vdW and 0.27 (30%) in RPBE. These are too few for a pass.", "A lower arrangement may exist. A fragment that is no step's reactant has seldom had such a start.", "Of 161 random states and tops on covered faces, a search twice as long from another seed found one lower by over 0.1 eV for 29 (18%), by 1.12 eV at most, and only a higher one for 25. It found one for 1 of the 2 that had none.", "In 14 random cases with no spin in the narrower cells, VASP's r²SCAN+rVV10 gave the saddles' heights over their two ends within 0.008 eV of this program's on average (1.0% of their mean size), and 0.04 eV at worst."], "outcome": "The top is a saddle that was converged on DFT's forces, with a negative curvature along its mode. DFT relaxations from its two sides gave the structures before and after it. Those could stop at 0.05 eV/Å, so either may be a shelf and no true minimum.", "top_above_the_reactants_eV": {"covered": {"rev-vdW-DF2": 1.2, "r²SCAN+rVV10": 1.06, "optB88-vdW": 1.26, "RPBE": 2.36, "range": "1.30 eV, 88% of their mean size (0.20 eV without RPBE)"}, "clean": {"rev-vdW-DF2": 0.56, "r²SCAN+rVV10": 0.64, "optB88-vdW": 0.56, "RPBE": 0.47}}, "top_above_the_free_molecule_eV": {"covered": {"rev-vdW-DF2": 0.63, "r²SCAN+rVV10": 0.46, "optB88-vdW": 0.45, "RPBE": 2.63, "range": "2.18 eV, 209% of their mean size (0.18 eV without RPBE)", "signs": "agree"}, "clean": {"rev-vdW-DF2": -1.76, "r²SCAN+rVV10": -1.87, "optB88-vdW": -1.84, "RPBE": 0.04}}, "rise_of_the_top_from_the_clean_face_eV": {"rev-vdW-DF2": 2.39, "r²SCAN+rVV10": 2.33, "optB88-vdW": 2.29, "RPBE": 2.59, "range": "0.30 eV, 12% of their mean size (0.10 eV without RPBE)", "signs": "agree"}, "rates": {"about": "By transition-state theory, at kT/h over the highest in free energy of the top and the two sides, with no tunnelling, diffusion or count of equivalent paths. Where two fragments meet, a constant is per site, and is to be multiplied by both coverages. The adsorbate's atoms vibrate harmonically on a rigid slab, with imaginary modes and those under 50 cm⁻¹ raised to that, which understates the entropy of what is loosely bound. They leave out the layer's own vibrations and the entropy of its arrangements. The products apart have no energy here, so no rise to them is counted.", "°C": [200, 300, 400], "forward": {"rev-vdW-DF2_zero_point_change_to_the_top_eV": 0.02, "rev-vdW-DF2_prefactor_over_the_top_at_300_°C_per_s": "1.2e+11", "log10_rate_constant_per_s": {"rev-vdW-DF2": [-1.9, 0.4, 2.0], "r²SCAN+rVV10": [-0.4, 1.6, 3.0], "optB88-vdW": [-2.5, -0.1, 1.5], "RPBE": [-14.3, -9.9, -6.8], "range": [13.9, 11.5, 9.8], "range_without_RPBE": [2.1, 1.7, 1.5]}}, "from_the_gas": {"about": "Of an ideal gas that is trapped at every collision, and then either leaves or takes this step, on 15 sites a nm². It assumes a free way to where the path begins, which may be a ready hole in the layer, so the real chance may be orders of magnitude lower.", "collisions_per_site_and_s_at_10_Pa": [5600.0, 5100.0, 4700.0], "log10_chance_per_collision_if_the_way_in_is_free": {"rev-vdW-DF2": [-14.1, -12.7, -11.7], "r²SCAN+rVV10": [-12.3, -11.2, -10.4], "optB88-vdW": [-12.2, -11.1, -10.3], "RPBE": [-35.4, -30.3, -26.7], "range": [23.2, 19.2, 16.4], "range_without_RPBE": [1.9, 1.6, 1.4]}}}, "in_rev-vdW-DF2": {"apart": {"Ti(N(CH3)2)2Cl2*": "it lies clear of the slab"}, "along_the_path": {"before": {"eV_against_the_top_on_the_structures_mesh": -0.88, "parting_Ti1–Cl20_Å": 2.26, "bonded": "it lies clear of the slab"}, "top": {"eV_against_the_top_on_the_structures_mesh": 0.0, "parting_Ti1–Cl20_Å": 3.35, "bonded": "Cl to 1 Al; Ti to a spectator's C"}, "after": {"eV_against_the_top_on_the_structures_mesh": -0.16, "parting_Ti1–Cl20_Å": 4.13, "bonded": "Cl to 1 Al; Ti to a spectator's C (×2)"}}, "at_the_top": {"bonds_to_the_slab_Å": {"Cl20–Al(s)": [2.29]}, "own_bonds_Å": {"Ti1–N6": 1.87, "C2–N6": 1.45, "N6–C7": 1.45, "Ti1–N15": 1.89, "C11–N15": 1.45, "N15–C16": 1.46, "Ti1–Cl21": 2.25}, "bader_charge_e": -0.26, "bader_charges_e": {"Ti1": 1.85, "C2": 0.34, "N6": -1.09, "C7": 0.32, "C11": 0.34, "N15": -1.09, "C16": 0.32, "Cl20": -0.83, "Cl21": -0.6}, "work_function_eV": {"the_layer_alone": 4.12, "with_it": 3.56}, "moment_of_the_cell_μB": 0.23, "wavenumbers_cm-1": "33i 44 50 62 71 81 94 106 110 117 124 133 149 169 183 197 209 238 244 291 310 334 348 377 411 572 593 935 941 1033 1042 1047 1053 1097 1102 1123 1136 1235 1239 1382 1387 1406 1407 1418 1422 1431 1435 1437 1440 1452 1456 2878 2883 2887 2889 2924 2929 2932 2946 2970 3041 3045 3060", "to_the_nearest_spectators_Å": ["Ti1–C(l) 2.56", "H19–H(l) 2.40", "C7–H(l) 2.76"], "structure_Å": "Ti1 0.00 0.00 4.18; C2 -0.65 2.72 5.28; H3 -0.26 3.21 6.19; H4 -1.61 2.25 5.52; H5 -0.83 3.51 4.52; N6 0.29 1.75 4.77; C7 1.59 2.31 4.47; H8 1.49 3.21 3.84; H9 2.14 2.59 5.39; H10 2.22 1.60 3.90; C11 2.55 -0.77 5.61; H12 2.78 0.29 5.48; H13 3.37 -1.36 5.15; H14 2.55 -0.99 6.69; N15 1.28 -1.13 5.01; C16 0.99 -2.54 5.22; H17 -0.01 -2.81 4.86; H18 1.02 -2.77 6.31; H19 1.73 -3.18 4.72; Cl20 0.11 2.18 1.63; Cl21 -2.04 -0.51 4.98; Al(s) -0.40 1.96 -0.59; C(l) -0.15 -1.03 1.84; H(l) 2.04 -3.61 2.37; H(l) 3.89 3.15 3.18"}}, "notes": ["Ti(N(CH3)2)2Cl2* is bound differently on the clean face (Ti to 4 Al and 1 Ti; N to 1 Al (×2); Cl to 1 Al (×2)), so the two faces' values are of unlike states.", "The two faces' tops are bound in unlike ways, so their difference includes a change of path.", "In RPBE the reactant lies above the free molecule at this structure, so barriers and rates from that state mean little there."], "doubts": ["Some of these results are doubtful; see the notes after them."], "notes_on_the_results": {"doubts": ["Ti(N(CH3)2)2Cl2*, with the layer, moves an atom of the slab by about 1.43 Å, so it doesn't simply lie on the face as that was cut.", "The top, with the layer, moves an atom of the slab by about 1.18 Å, so it doesn't simply lie on the face as that was cut.", "The top has a moment, but r²SCAN+rVV10 would make the whole slab a magnet. So that method ran without spin, and its energy includes rev-vdW-DF2's change with spin, of -0.01 eV.", "The top has a moment in RPBE that differs from rev-vdW-DF2's by over 2 μB, so that energy may include the slab's own magnetism.", "The top had the program's warning on its electronic state: unconfirmed state."]}, "run_times": ["a search for a fragment's layers with the learned potential PET-MAD (182 atoms): 8,131 s on 16 vCPUs (AMD EPYC).", "anneals by molecular dynamics, and relaxations with a learned potential, and not DFT (140 atoms): 118 s on one shared H100.", "relaxations with a learned potential, and not DFT (140 atoms): 3 s on one shared H100.", "rev-vdW-DF2 relaxation of a slab in our DFT code, 5 runs (140 atoms): 117 to 316 s each on 16 vCPUs (AMD EPYC, Intel Xeon).", "rev-vdW-DF2 single point on a slab in our DFT code, with a search for lower electronic states, 4 runs (140 to 161 atoms): 36 to 597 s each on 16 vCPUs (AMD EPYC, Intel Xeon).", "a search for a fragment's poses with the learned potential PET-MAD (105 atoms): 1,780 s on 16 vCPUs (AMD EPYC).", "a search for a step's saddles with the learned potential PET-MAD, 2 runs (105 to 161 atoms): 1,426 to 3,636 s each on 16 vCPUs (AMD EPYC, Intel Xeon).", "a search for a fragment's poses among spectators with the learned potential PET-MAD (161 atoms): 2,265 s on 16 vCPUs (Intel Xeon).", "rev-vdW-DF2 search for a saddle and its ends in our DFT code, with the learned potential PET-MAD choosing the steps (161 atoms): 6,523 s on 16 vCPUs (Intel Xeon).", "r²SCAN+rVV10 single point on a slab in our DFT code, with a search for lower electronic states, 2 runs (140 to 161 atoms): 547 to 784 s each on 16 vCPUs (Intel Xeon).", "optB88-vdW single point on a slab in our DFT code, with a search for lower electronic states (140 atoms): 178 s on 16 vCPUs (Intel Xeon).", "RPBE single point on a slab in our DFT code, with a search for lower electronic states (140 atoms): 67 s on 16 vCPUs (AMD EPYC).", "rev-vdW-DF2 single point on a slab in our DFT code, with a search for lower electronic states (161 atoms): 306 s on 32 vCPUs (Intel Xeon).", "optB88-vdW single point on a slab in our DFT code, with a search for lower electronic states (161 atoms): 282 s on 32 vCPUs (Intel Xeon).", "RPBE single point on a slab in our DFT code, with a search for lower electronic states (161 atoms): 1,711 s on 32 vCPUs (Intel Xeon).", "rev-vdW-DF2 force constants of an adsorbate by finite differences in our DFT code, 4 runs (161 atoms): 1,593 to 4,543 s each on 16 vCPUs (Intel Xeon)."]}